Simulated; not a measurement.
{"material": "amorphous SiO₂/largely crystalline HfO₂ with an oxide layer of 50% Al and 50% Mg, at 3.6×10¹⁴ cations/cm²", "family": "thinner and thicker dipole layers between amorphous silica and largely crystalline hafnia", "design": {"dopant": "Mg", "codopant": "Al", "share": 50, "cations": 4}, "added_cations_1e14_per_cm2": {"Al": 1.81, "Mg": 1.81}, "method": "Learned potentials made this structure. NEP89 quenched the two films, and PET-MAD relaxed them, and then, with every mass set to 25 u, melted the middle of the stack at 5000 K, held it at 3200 K for 4.5 ps, cooled it to 1400 K in 9 ps and then to 100 K, and relaxed it. r²SCAN at 500 eV (PAW, Γ point, dipole correction) then relaxed it for up to 12 steps, towards 0.12 eV/Å. Atoms tagged 0 stayed where the potentials put them, and those tagged 2 moved as one body. The undoped stacks' and crystalline oxides' values were calculated beforehand in the DFT code, with the same PAW files. A threshold shift is the vacuum step of a blank, which is the same stack with a layer of HfO₂, less this stack's. The blank's layer has as many cations as this one. What HSE06 adds to the blank is taken from a blank with eight. No cell was tested for whether bonds still join the silica to the hafnia.", "check_against_measurements": "At this dose the method failed its check. With La, Al and Y, mean shifts from the blank were 0.165 V off, where predicting no shift gives 0.166, though the three came out in the measured order. From the stack with no layer, which wasn't the check's zero, they were 0.05 V off. The measured values were interpolated or scaled from other doses, and the other elements and quantities are unchecked at this one. Measured with Al alone, in other stacks: +40 mV for each 10¹⁴/cm² (Suarez-Segovia et al., IEEE Electron Device Letters), and +0.12 V for 0.56 nm of its oxide (Zheng et al., IEEE Transactions on Electron Devices, 2022). Measured with Mg alone, in other stacks: −0.2 V (Ritzenthaler et al., ICICDT 2015) and −0.5 V (Sato et al., VLSI Symposium 2008), both at unknown doses.", "limits": "There is no silicon channel, gate metal or fixed charge, and the layer was put at the interface by hand. The potentials have no explicit long-range electrostatics. PET-MAD's energies favour large dipoles more than r²SCAN's do, so it probably exaggerates differences between layers. The slab's free faces can set its gap. The melt's height is fixed by an assumed volume for each oxide, which the added thickness mostly repeats.", "note": "This is one small glass. Its step scatters from glass to glass by 0.6 to 1.2 V, depending on the layer, so only the mean of many is a prediction. A state's shares are as the DFT code divides it among the atoms, and another division would give other shares.", "zero_of_the_shifts": "The blank only adds HfO₂ to HfO₂, which should shift nothing, yet its vacuum step lies 0.21 ± 0.05 V from that of the stack with no layer, for an unknown cause. So the zero of these shifts is unsure by about that much, and those from the blank were mostly more negative than the measured ones. This layer's mean shift is negative from the blank and positive from the stack with no layer, so the calculation doesn't show which way it moves a threshold.", "threshold_shift_of_all_cells_V": {"mean": -0.054, "standard_error": 0.075, "cells": 126, "mean_from_the_stack_with_no_layer": 0.156}, "r2SCAN": {"vacuum_step_hafnia_less_silica_eV": -1.609, "slab_gap_eV": 3.711, "highest_filled_state_shares": {"Si": 0.0, "O": 0.95, "Hf": 0.05, "Mg": 0.0, "Al": 0.0}, "lowest_empty_state_shares": {"Si": 0.0, "O": 0.44, "Hf": 0.56, "Mg": 0.0, "Al": 0.0}, "threshold_shift_V": -0.134, "largest_force_left_eV_per_angstrom": 0.082, "dopants": {"Al": {"effective_coordination_number": 3.92, "oxygen_bond_angstrom": 1.792, "share_of_its_oxygens_on_Si": 0.57, "share_of_its_oxygens_on_Hf": 0.57}, "Mg": {"effective_coordination_number": 4.28, "oxygen_bond_angstrom": 2.015, "share_of_its_oxygens_on_Si": 0.7, "share_of_its_oxygens_on_Hf": 0.6}}, "Si_O_Si_bridges": 42, "oxygens_on_one_Si": 12, "O_O_bonds": 0}, "structure_from_the_learned_potentials": {"cell_angstrom": [10.5, 10.5, 28.0], "elements": "Si O O O O O O Si O Si O O Si O Si Si O O O O O O O Si O Si Si Si O Si O O Si O Si O O O Si Si O O O O O O Si Si O O O O O O Si Si O O O O O Si Si O O O O Si O Si O Si O Hf Hf O Hf Hf Hf O O Hf Hf O O Hf Hf O Hf O O O O O O O Hf O Hf Hf O O O Hf O O O O O O Hf O O Hf O O O Hf O O O Hf O O O Hf O Hf O O O O O O O Hf Hf O Hf Hf O O O O Mg Mg O Al O O O Al O", "tags": "000101010101000101100110101010011100000101101001111000110010110010111110122221212221221211212122211112212211221111111222222112211121212112212111111111111", "positions_angstrom": [[4.192, 7.309, 6.577], [10.113, 2.678, 7.253], [5.676, 0.878, 5.455], [4.165, 2.738, 14.42], [7.445, 2.252, 6.961], [4.064, 7.587, 12.177], [2.158, 2.069, 6.732], [4.715, 9.027, 11.706], [2.629, 6.923, 6.35], [0.674, 2.888, 12.564], [1.363, 6.406, 8.678], [2.437, 5.75, 10.973], [7.486, 5.762, 8.912], [6.693, 7.176, 8.798], [5.198, 10.013, 6.274], [9.076, 0.287, 9.933], [8.448, 8.192, 6.711], [7.866, 4.986, 10.308], [10.301, 5.788, 10.696], [10.499, 6.681, 6.31], [5.989, 3.708, 5.587], [1.634, 2.332, 11.36], [1.104, 7.922, 11.197], [3.377, 1.341, 7.527], [1.231, 9.636, 13.372], [1.363, 6.176, 7.05], [0.78, 0.391, 14.387], [5.959, 2.256, 6.337], [3.753, 10.204, 12.065], [1.162, 3.162, 7.413], [6.44, 9.789, 7.295], [8.442, 5.76, 12.649], [1.181, 6.507, 10.306], [0.255, 0.655, 9.901], [8.837, 1.728, 7.558], [5.156, 6.067, 6.218], [8.263, 9.516, 9.114], [6.666, 4.734, 7.957], [5.213, 7.354, 9.415], [8.825, 6.839, 13.783], [4.788, 8.552, 5.671], [6.328, 1.532, 12.774], [4.91, 6.053, 10.324], [4.737, 2.256, 7.437], [8.354, 0.244, 11.402], [1.644, 3.34, 8.969], [6.424, 5.077, 6.363], [7.237, 0.15, 12.58], [7.803, 10.232, 14.008], [3.612, 6.658, 18.024], [1.526, 3.911, 13.554], [8.926, 6.031, 8.228], [8.643, 1.626, 9.165], [3.774, 10.405, 6.943], [5.611, 1.909, 14.203], [9.098, 4.986, 11.383], [4.245, 7.67, 8.175], [7.83, 5.786, 5.863], [5.201, 8.764, 10.2], [1.404, 4.589, 6.727], [4.168, 5.028, 12.781], [0.848, 8.132, 12.816], [8.938, 6.659, 6.718], [8.978, 0.225, 6.946], [0.215, 1.619, 13.48], [2.813, 1.052, 9.025], [9.288, 8.113, 16.989], [1.552, 1.796, 9.822], [9.812, 3.61, 11.958], [3.889, 6.067, 11.612], [6.166, 9.332, 12.52], [8.029, 9.513, 7.503], [4.399, 8.364, 14.702], [9.563, 1.513, 22.118], [4.315, 9.346, 21.017], [0.816, 7.907, 22.542], [6.064, 1.511, 22.119], [3.714, 1.326, 16.364], [9.563, 6.762, 22.117], [2.933, 5.435, 15.375], [2.565, 8.23, 20.725], [7.813, 9.349, 21.02], [2.564, 6.759, 22.114], [4.295, 4.422, 18.88], [0.81, 5.466, 22.484], [0.814, 4.096, 21.016], [9.213, 10.306, 17.196], [7.809, 5.469, 22.491], [1.927, 1.631, 18.823], [0.645, 9.122, 18.874], [7.815, 2.661, 22.544], [8.498, 4.276, 16.524], [6.064, 2.982, 20.729], [5.453, 1.253, 17.516], [7.815, 7.91, 22.545], [4.313, 7.907, 22.543], [7.812, 4.099, 21.018], [0.7, 4.367, 16.73], [6.838, 3.025, 17.189], [6.129, 9.757, 18.179], [2.243, 8.211, 16.242], [2.564, 2.979, 20.724], [4.312, 2.658, 22.543], [2.474, 8.402, 18.119], [7.809, 0.22, 22.493], [9.552, 0.26, 20.533], [10.276, 10.477, 15.553], [7.462, 7.347, 14.599], [0.816, 2.658, 22.542], [2.559, 0.255, 20.532], [2.337, 4.952, 17.932], [4.315, 9.141, 18.913], [0.166, 1.365, 18.064], [7.948, 6.256, 16.511], [0.993, 3.672, 19.009], [7.965, 9.505, 18.913], [1.076, 6.574, 18.378], [0.814, 9.346, 21.016], [9.562, 8.234, 20.729], [6.059, 0.258, 20.533], [0.81, 0.216, 22.486], [4.314, 4.096, 21.016], [2.56, 5.505, 20.531], [7.922, 3.642, 18.893], [2.725, 0.19, 17.653], [6.064, 6.759, 22.118], [6.058, 5.508, 20.531], [9.804, 7.401, 18.749], [8.065, 6.387, 18.481], [8.416, 1.725, 17.213], [4.314, 0.216, 22.488], [9.556, 6.121, 15.024], [6.065, 8.232, 20.729], [6.109, 7.813, 17.303], [9.551, 5.509, 20.532], [6.362, 9.078, 14.874], [5.499, 6.104, 18.483], [9.563, 2.983, 20.729], [2.564, 1.51, 22.116], [9.73, 3.289, 17.834], [4.313, 5.465, 22.487], [6.173, 5.094, 16.938], [2.867, 2.78, 17.409], [7.234, 9.958, 16.466], [3.357, 9.976, 13.894], [0.811, 5.252, 15.0], [9.745, 7.968, 13.09], [3.274, 4.234, 14.023], [1.694, 7.096, 13.754], [2.274, 0.744, 14.965], [6.562, 2.652, 15.238], [3.025, 7.244, 15.012], [5.046, 0.44, 14.816]]}, "structure_after_r2SCAN": {"cell_angstrom": [10.5, 10.5, 28.0], "elements": "Si O O O O O O Si O Si O O Si O Si Si O O O O O O O Si O Si Si Si O Si O O Si O Si O O O Si Si O O O O O O Si Si O O O O O O Si Si O O O O O Si Si O O O O Si O Si O Si O Hf Hf O Hf Hf Hf O O Hf Hf O O Hf Hf O Hf O O O O O O O Hf O Hf Hf O O O Hf O O O O O O Hf O O Hf O O O Hf O O O Hf O O O Hf O Hf O O O O O O O Hf Hf O Hf Hf O O O O Mg Mg O Al O O O Al O", "tags": "000101010101000101100110101010011100000101101001111000110010110010111110122221212221221211212122211112212211221111111222222112211121212112212111111111111", "positions_angstrom": [[4.192, 7.309, 6.577], [10.113, 2.678, 7.253], [5.676, 0.878, 5.455], [4.182, 2.694, 14.296], [7.445, 2.252, 6.961], [4.099, 7.556, 12.136], [2.158, 2.069, 6.732], [4.75, 9.003, 11.683], [2.629, 6.923, 6.35], [0.696, 2.877, 12.517], [1.363, 6.406, 8.678], [2.449, 5.728, 10.963], [7.486, 5.762, 8.912], [6.693, 7.176, 8.798], [5.198, 10.013, 6.274], [9.102, 0.282, 9.908], [8.448, 8.192, 6.711], [7.879, 4.954, 10.28], [10.323, 5.788, 10.7], [10.499, 6.681, 6.31], [5.989, 3.708, 5.587], [1.667, 2.304, 11.339], [1.15, 7.934, 11.123], [3.377, 1.341, 7.527], [1.262, 9.635, 13.266], [1.363, 6.176, 7.05], [0.827, 0.372, 14.295], [5.959, 2.256, 6.337], [3.796, 10.183, 12.038], [1.162, 3.162, 7.413], [6.44, 9.789, 7.295], [8.454, 5.726, 12.598], [1.201, 6.494, 10.293], [0.269, 0.654, 9.861], [8.837, 1.728, 7.558], [5.156, 6.067, 6.218], [8.263, 9.516, 9.114], [6.666, 4.734, 7.957], [5.213, 7.354, 9.415], [8.869, 6.831, 13.686], [4.788, 8.552, 5.671], [6.35, 1.492, 12.667], [4.919, 6.028, 10.28], [4.737, 2.256, 7.437], [8.426, 0.22, 11.388], [1.644, 3.34, 8.969], [6.424, 5.077, 6.363], [7.276, 0.123, 12.522], [7.84, 10.224, 13.953], [3.678, 6.619, 17.846], [1.566, 3.906, 13.473], [8.926, 6.031, 8.228], [8.643, 1.626, 9.165], [3.774, 10.405, 6.943], [5.632, 1.883, 14.084], [9.118, 4.954, 11.34], [4.245, 7.67, 8.175], [7.83, 5.786, 5.863], [5.215, 8.769, 10.173], [1.404, 4.589, 6.727], [4.227, 4.989, 12.717], [0.88, 8.128, 12.736], [8.938, 6.659, 6.718], [8.978, 0.225, 6.946], [0.237, 1.62, 13.442], [2.813, 1.052, 9.025], [9.353, 8.084, 16.848], [1.557, 1.793, 9.803], [9.838, 3.579, 11.901], [3.914, 6.038, 11.57], [6.217, 9.294, 12.468], [8.029, 9.513, 7.503], [4.448, 8.34, 14.624], [9.636, 1.466, 21.961], [4.388, 9.299, 20.86], [0.889, 7.86, 22.385], [6.137, 1.464, 21.962], [3.784, 1.306, 16.254], [9.636, 6.715, 21.96], [2.986, 5.415, 15.28], [2.638, 8.182, 20.568], [7.886, 9.302, 20.864], [2.637, 6.712, 21.957], [4.375, 4.383, 18.727], [0.883, 5.419, 22.327], [0.887, 4.048, 20.859], [9.287, 10.284, 17.085], [7.882, 5.422, 22.334], [1.984, 1.601, 18.675], [0.707, 9.099, 18.719], [7.888, 2.614, 22.387], [8.564, 4.237, 16.364], [6.137, 2.934, 20.572], [5.528, 1.254, 17.416], [7.888, 7.863, 22.388], [4.386, 7.86, 22.386], [7.885, 4.052, 20.862], [0.769, 4.344, 16.569], [6.898, 2.969, 17.058], [6.206, 9.729, 18.064], [2.283, 8.209, 16.107], [2.637, 2.932, 20.567], [4.385, 2.611, 22.386], [2.542, 8.365, 17.976], [7.882, 0.172, 22.336], [9.625, 0.213, 20.376], [10.328, 10.417, 15.444], [7.512, 7.334, 14.492], [0.889, 2.61, 22.385], [2.632, 0.208, 20.375], [2.404, 4.915, 17.757], [4.388, 9.087, 18.762], [0.238, 1.328, 17.912], [8.001, 6.213, 16.374], [1.062, 3.637, 18.85], [8.042, 9.449, 18.78], [1.151, 6.543, 18.225], [0.887, 9.298, 20.859], [9.635, 8.187, 20.572], [6.132, 0.211, 20.376], [0.883, 0.169, 22.329], [4.387, 4.049, 20.859], [2.633, 5.458, 20.374], [7.994, 3.6, 18.744], [2.815, 0.166, 17.539], [6.137, 6.712, 21.961], [6.131, 5.461, 20.374], [9.876, 7.37, 18.589], [8.163, 6.329, 18.331], [8.493, 1.707, 17.04], [4.387, 0.169, 22.332], [9.619, 6.118, 14.915], [6.138, 8.185, 20.572], [6.186, 7.778, 17.157], [9.624, 5.462, 20.375], [6.412, 9.042, 14.8], [5.558, 6.068, 18.329], [9.636, 2.936, 20.572], [2.637, 1.463, 21.959], [9.792, 3.267, 17.66], [4.386, 5.418, 22.33], [6.246, 5.056, 16.802], [2.927, 2.76, 17.268], [7.296, 9.944, 16.377], [3.394, 9.942, 13.85], [0.863, 5.273, 14.866], [9.774, 7.961, 12.981], [3.308, 4.201, 13.936], [1.722, 7.083, 13.669], [2.312, 0.728, 14.883], [6.575, 2.646, 15.11], [3.077, 7.219, 14.906], [5.092, 0.417, 14.73]]}, "run_times": ["melt and quench of 2 cells with the learned potential PET-MAD, 64 runs (153 atoms): 1,910 to 5,342 s each on 4 vCPUs (AMD EPYC, Intel Xeon).", "r²SCAN relaxation, 128 runs (153 atoms): 105 to 599 s each on 16 vCPUs (AMD EPYC, Intel Xeon).", "HSE06 single point, 3 runs (153 atoms): 315 to 392 s each on 16 vCPUs (AMD EPYC)."]}